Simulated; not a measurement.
{"formula": "Ag10Si3S11", "space_group": "P-1", "property": "point defect", "of": {"defect": "Si on S's site", "site": ["S", "2i", 0.285, 0.1564, 0.609]}, "method": {"name": "HSE06 supercell at one k-point, with the atoms held where r²SCAN left them after a search in PBEsol, and corrected for its size", "program": "VASP 6.6.1, with our DFT code for the band gap and the permittivities, and pydefect 0.10.1 for the correction"}, "notes": ["Only the nearest neighbours are listed, so longer bonds may be left out.", "The remaining notes are on the crystal's structure and ground state.", "r²SCAN puts Cu's and Ag's filled d levels too high, so such a compound's gap is typically 0.6 to 1.1 eV too narrow, and can close."], "caution": "Some of these results are doubtful; see the notes after them.", "values": {"host_band_gap_eV": 2.01, "stable_charges": null, "transition_levels": [{"charges": "+1/0", "above_valence_band_eV": null, "below_conduction_band_eV": null}, {"charges": "0/-2", "above_valence_band_eV": null, "below_conduction_band_eV": null}]}, "structure": {"cell": {"a": 6.433, "b": 12.389, "c": 13.569, "alpha": 68.7, "beta": 80.06, "gamma": 79.15}, "sites": [["Ag", "2i", 0.0087, 0.2668, 0.3129], ["Ag", "2i", 0.0588, 0.687, 0.4706], ["Ag", "2i", 0.1143, 0.9625, 0.6534], ["Ag", "2i", 0.2051, 0.5852, 0.0357], ["Ag", "2i", 0.2349, 0.4007, 0.8316], ["Ag", "2i", 0.2864, 0.8375, 0.1225], ["Ag", "2i", 0.2851, 0.3615, 0.6297], ["Ag", "2i", 0.3278, 0.0234, 0.9009], ["Ag", "2i", 0.3916, 0.9674, 0.2989], ["Ag", "2i", 0.3367, 0.7308, 0.8108], ["Si", "2i", 0.1938, 0.1793, 0.0639], ["Si", "2i", 0.3024, 0.5137, 0.3021], ["Si", "2i", 0.4845, 0.2094, 0.4604], ["S", "2i", 0.0168, 0.5258, 0.6647], ["S", "2i", 0.0312, 0.3285, 0.1049], ["S", "2i", 0.1053, 0.0175, 0.1782], ["S", "2i", 0.1111, 0.2021, 0.911], ["S", "2i", 0.1945, 0.8639, 0.5141], ["S", "2i", 0.285, 0.1564, 0.609], ["S", "2i", 0.3232, 0.6796, 0.3084], ["S", "2i", 0.3954, 0.1718, 0.3365], ["S", "2i", 0.4704, 0.4962, 0.1577], ["S", "2i", 0.4705, 0.8186, 0.9456], ["S", "2i", 0.4819, 0.3963, 0.4295]], "relaxed_in": "r²SCAN", "starting_structure": "a calculated one from the Materials Project"}, "ground_state": {"method": "r²SCAN", "program": "our DFT code", "energy_above_hull_meV_per_atom": 0, "magnetic_order": "none"}, "notes_on_the_results": {"notes": ["Charges from +2 to −2 were calculated, in a supercell of 96 atoms whose images lie 12.8 Å apart. There, at one mean-value k-point, away from Γ, VASP relaxed 18 defect structures with PBEsol, and then, with r²SCAN, the best at each charge that the defect held. A relaxation stops, often at its first step in the second functional, once it is predicted to gain under 4 meV more in the first or 8 meV in the second, and that gain is counted. One that runs out of steps may have up to 50 meV left. The size correction (after Kumagai and Oba) uses a static permittivity of 11.3 to 14.7 by axis. Of three sites it is on the one that is lowest at a charge of −2, by 0.06 and 0.56 eV in PBEsol. Its other charges were started only there, and on another site its levels may differ. Of the eleven sites that S has, only three were calculated.", "VASP then ran HSE06 on four of the defect's structures and on the perfect cell, with the atoms held. Those are the states that were stable in r²SCAN or might become so, and the hybrid hasn't tested any other charge. The valence-band top is the perfect cell's highest level, moved by r²SCAN's step from its k-point to the true top, and the gap of 2.0 eV is HSE06's by our DFT code.", "As the Fermi level rises through the gap, the defect's charge seems to go from +1 to 0, then −2. (+1/0) isn't settled, and came out 0.21 eV above the valence-band top and 1.80 eV below the conduction-band bottom. (0/−2) isn't settled: at a charge of −1, the search for a trapped hole found only one that has at most a quarter of its orbital on any one atom, and whose depth this method can't give. Such a carrier can still be a small polaron that one atom shares with its neighbours. By r²SCAN or r²SCAN+rVV10, with the self-interaction taken out, most that we examined had over two thirds of their orbital on seven atoms. Whatever that state's energy, the charges 0 and −2 cross 1.33 eV above the valence-band top and 0.68 eV below the conduction-band bottom. The charge of 0 may not be stable at all, since the state at a charge of −1 may lie lower.", "Counting from the valence-band top, the study from r²SCAN's energies, in the same gap, has (+1/0) at 0.43 eV; (0/−2) unsettled at 1.41 eV. Not all of that study's levels are settled.", "At a charge of −2, it has 1 Si at 2.29 Å and 5 Ag at 2.45 to 2.57 Å, where S had 1 Si at 2.15 Å and 4 Ag at 2.56 to 2.74 Å, and lies 0.3 Å off the site, and 2 Ag atoms have moved 0.9 to 1.1 Å off their sites. At a charge of 0, it has 1 Si at 2.31 Å and 4 Ag at 2.39 to 2.58 Å, where S had 1 Si at 2.15 Å and 4 Ag at 2.56 to 2.74 Å, and one Ag atom has moved 1.1 Å off its site. At a charge of +1, with one unpaired electron and 52% of the atoms' spin on one Si, two Ag and one S, it has 1 Si at 2.30 Å and 4 Ag at 2.40 to 2.62 Å, where S had 1 Si at 2.15 Å and 4 Ag at 2.56 to 2.74 Å, and one Ag atom has moved 1.1 Å off its site.", "The study in r²SCAN has these doubts, which the hybrid hasn't tested. A separate search, for the crystal's doping limits, found this defect lower, with a formation energy at the valence-band top of 4.40 eV at a charge of −1, though perhaps on another site. So a stable charge or a level may be missing or wrong here.", "The remaining notes are on the crystal's structure and ground state.", "The crystal's relaxation moved far from the starting structure."], "on_the_method": {"known_error": "This sort of defect wasn't checked systematically, but donors' levels deeper than 0.1 eV were 0.3 eV from measured ones on average, and anion vacancies' 0.5 eV."}}, "run_times": {"this_property": ["Our DFT code, r²SCAN single point (48 atoms, 12 k-points): 7 s on 16 vCPUs (AMD EPYC).", "Our DFT code, HSE06 single point with band energies (48 atoms, 6 k-points, bands at 1 k-point): 4.8 min on 32 vCPUs (Intel Xeon).", "Our DFT code, r²SCAN single point with band energies (48 atoms, 30 k-points, bands at 4 k-points): 61 s on 16 vCPUs (Intel Xeon).", "Our DFT code, r²SCAN DFPT Γ-point phonons, permittivity and Born charges with their ground state (48 atoms, 24 k-points, further k-points of its own for the field's response): 38 min on 16 vCPUs (Intel Xeon).", "Our DFT code, r²SCAN DFPT Γ-point phonons with their ground state (48 atoms, 72 k-points): 70 min on 16 vCPUs (Intel Xeon).", "pydefect, finite-size charge corrections, 28 runs: 2 to 3 s each on 4 vCPUs, summing to 60 s.", "Its runs, timed or not, include those on the perfect crystal, and the semilocal search for the defect's structures."]}}